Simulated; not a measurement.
{"formula": "Cu2(PO4)(OH)", "space_group": "P2_1/c", "property": "band gap", "method": {"name": "HSE06, without phonons or spin–orbit coupling", "program": "dft", "known_error": "In our tests on nine magnetic oxides of copper, HSE06's gap was always wider than the measured one, by 1.4 eV on average."}, "notes": ["Whether the gap is direct is judged in the zone of the magnetic cell, which is twice as large as the crystal's primitive cell and folds its bands.", "Excitations within a partly filled d shell can absorb light far below this gap.", "The remaining notes are on the crystal's structure and ground state.", "r²SCAN can choose the wrong magnetic order, or give one to a crystal that really has none."], "structure": {"cell": {"a": 5.872, "b": 8.401, "c": 9.928, "beta": 126.01}, "sites": [["Cu", "4e", 0.1197, 0.1247, 0.1382], ["Cu", "4e", 0.2488, 0.5015, 0.9989], ["H", "4e", 0.4091, 0.2097, 0.4225], ["P", "4e", 0.2397, 0.749, 0.2321], ["O", "4e", 0.1023, 0.7262, 0.8225], ["O", "4e", 0.1322, 0.5895, 0.1315], ["O", "4e", 0.1468, 0.6148, 0.6022], ["O", "4e", 0.377, 0.1029, 0.3761], ["O", "4e", 0.4411, 0.2479, 0.1436]], "relaxed_in": "r²SCAN", "starting_structure": "a measured one from the Crystallography Open Database"}, "values": {"band_gap_eV": 3.83, "gap_type": "direct", "least_direct_gap_eV": 3.83, "sizes_of_the_largest_moments_within_atomic_spheres_μB": {"Cu": 0.79}}, "measured": ["Measured on Cu2PHO5 (Pnnm): band gap 3.2 eV (powder)."], "ground_state": {"method": "r²SCAN", "program": "dft", "energy_above_hull_meV_per_atom": 3, "band_gap_eV": 1.17, "magnetic_order": "antiferromagnetic"}, "notes_on_the_results": {"notes": ["The remaining notes are on the crystal's structure and ground state.", "The crystal's relaxation began in space group Pnnm with 36 atoms in the primitive cell, and didn't keep that symmetry."]}, "run_times": {"this_property": ["HSE06 single point with band energies (72 atoms, 6 k-points, bands at 6 k-points, spin-polarised): 2.0 min on 32 vCPUs (AMD EPYC)."]}}